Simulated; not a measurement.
{"formula": "ScSbS3", "space_group": "P2_1/m", "property": "lattice thermal conductivity", "of": {"temperature_K": 600}, "method": {"name": "the phonons' Boltzmann equation with three-phonon, four-phonon and isotope scattering, and wave-like tunnelling between branches, on forces from r²SCAN+rVV10", "program": "The DFT code, phono3py 4.13 and FourPhonon 1.3, with our own scripts for the force constants", "known_error": "In our test of r²SCAN+rVV10 near 300 K on 14 crystals of layers or chains, and none of molecules, it was typically a factor of 1.4 from the measured value, and mostly too high."}, "notes": ["The crystal is taken as perfectly ordered, and any mixing of its elements on one kind of site, as in a solid solution, would usually lower the conductivity, and greatly if their masses differ widely.", "The conductivity is a mean over directions, for the perfect lattice as it is at 0 K, whether or not that survives to this temperature.", "The force constants were fitted to the forces in 142 randomly displaced supercells, with Born charges found by perturbation theory with r²SCAN.", "Across weak bonds the value is the least sure: in three layered crystals, other random supercells moved it by 11 to 24%, and the ratio of the best direction to the worst by up to 37%.", "The strongest bonds set the cubic forces' share, which says little of a loosely held atom.", "The carriers' medians are weighted by the heat that each mode carries, and that of the free path needn't be the product of the other two. These medians follow whichever modes still carry the heat, so more scattering can raise them.", "The carriers' speed along a direction is only its part that way, and the figures that name no direction are of the mean.", "Branches are counted from the lowest at each wavevector.", "The phonons' mesh has 945 wavevectors, and a listed mode's share of the heat is that of all its equivalent wavevectors together. The modes nearest Γ also stand for the longer waves that the mesh misses, so their shares, and those of the lowest frequencies, depend on the mesh.", "Tunnelling between branches is in the conductivity, and is left out of the shares of the heat and of the medians.", "The grains' walls are taken to scatter every phonon. The values by axis within one grain have the bulk crystal's tunnelling.", "An element's sites are numbered in the order in which the structure lists them.", "Wavevectors q are in the reciprocal axes of the conventional cell.", "The values leave out spin–orbit coupling.", "The remaining notes are on the crystal's structure and ground state.", "Without spin–orbit coupling, a narrow gap in r²SCAN+rVV10 of a compound of Sb, Te, Hg or Tl can be too wide as well as too narrow."], "structure": {"cell": {"a": 6.814, "b": 3.745, "c": 9.112, "beta": 90.61}, "sites": [["Sc", "2e", 0.068, 0.25, 0.1784], ["Sb", "2e", 0.4193, 0.25, 0.8013], ["S", "2e", 0.0942, 0.25, 0.6704], ["S", "2e", 0.4033, 0.25, 0.3361], ["S", "2e", 0.7871, 0.25, 0.9872]], "relaxed_in": "r²SCAN+rVV10", "starting_structure": "a calculated one from the Alexandria database"}, "values": {"conductivity_W_per_m_K": 2.6, "conductivity_by_axis_W_per_m_K": {"a": 2.8, "b": 4.3, "c": 0.73}, "isotopically_pure_conductivity_W_per_m_K": 2.6, "conductivity_in_100_nm_grains_W_per_m_K": 1.9, "conductivity_by_axis_within_one_100_nm_grain_W_per_m_K": {"a": 1.9, "b": 3.3, "c": 0.46}, "frequency_below_which_heat_is_carried_in_100_nm_grains_cm-1": {"50%": 51, "90%": 169}, "percent_of_heat_by_the_lowest_three_branches_in_100_nm_grains": 66, "lattice_thermal_diffusivity_mm2_per_s": 1.5, "isochoric_heat_capacity_MJ_per_m3_K": 1.74, "heat_carriers": {"median_free_path_nm": 30, "median_speed_km_per_s": 2.4, "median_lifetime_ps": 12, "percent_of_heat_capacity_that_carries_half_the_heat": 0.84}, "heat_carriers_along_the_best_direction": {"median_speed_km_per_s": 2.0, "median_lifetime_ps": 7.4, "percent_of_heat_capacity_that_carries_half_the_heat": 1.1}, "heat_carriers_along_the_worst_direction": {"median_speed_km_per_s": 1.4, "median_lifetime_ps": 42, "percent_of_heat_capacity_that_carries_half_the_heat": 0.06}, "frequency_below_which_heat_is_carried_cm-1": {"50%": 40, "90%": 130}, "percent_of_heat_by_frequency_cm-1": {"0 to 25": 24, "25 to 50": 38, "50 to 75": 14, "75 to 100": 7, "100 to 125": 6, "125 to 150": 2, "150 to 175": 2, "175 to 200": 1, "200 to 225": 1, "over 225": 4}, "percent_of_heat_by_branch": {"1": 26, "2": 28, "3": 22, "4": 2, "5": 3, "6": 4, "7 to 30": 15}, "modes_that_carry_the_most_heat": [{"branch": 2, "at": "q = (0, 1/15, 0)", "equivalent_wavevectors": 2, "frequency_cm-1": 18, "speed_km_per_s": 3.1, "lifetime_ps": 75, "percent_of_heat": 2.5}, {"branch": 2, "at": "q = (1/9, 0, 0)", "equivalent_wavevectors": 2, "frequency_cm-1": 17, "speed_km_per_s": 3.0, "lifetime_ps": 92, "percent_of_heat": 2.4}, {"branch": 3, "at": "q = (0, 1/15, 1/7)", "equivalent_wavevectors": 4, "frequency_cm-1": 32, "speed_km_per_s": 4.5, "lifetime_ps": 22, "percent_of_heat": 2.3}, {"branch": 2, "at": "q = (0, 1/15, 1/7)", "equivalent_wavevectors": 4, "frequency_cm-1": 20, "speed_km_per_s": 2.9, "lifetime_ps": 51, "percent_of_heat": 2.3}, {"branch": 2, "at": "q = (1/9, 0, 1/7)", "equivalent_wavevectors": 2, "frequency_cm-1": 19, "speed_km_per_s": 2.7, "lifetime_ps": 93, "percent_of_heat": 1.8}, {"branch": 3, "at": "q = (0, 1/15, 0)", "equivalent_wavevectors": 2, "frequency_cm-1": 30, "speed_km_per_s": 4.8, "lifetime_ps": 22, "percent_of_heat": 1.8}, {"branch": 3, "at": "q = (1/9, 1/15, 0)", "equivalent_wavevectors": 4, "frequency_cm-1": 40, "speed_km_per_s": 4.7, "lifetime_ps": 15, "percent_of_heat": 1.7}, {"branch": 3, "at": "q = (1/9, 0, 0)", "equivalent_wavevectors": 2, "frequency_cm-1": 27, "speed_km_per_s": 4.8, "lifetime_ps": 22, "percent_of_heat": 1.5}], "heat_capacity_weighted_anharmonic_linewidth_percent_of_frequency": 3.8, "cubic_forces_at_classical_thermal_displacements_percent_of_harmonic": 25, "four_phonon_percent_of_heat_carrying_phonons_scattering": 8, "tunnelling_percent_of_conductivity": 10}, "ground_state": {"method": "r²SCAN+rVV10", "program": "dft", "energy_above_hull_meV_per_atom": 48, "magnetic_order": "none"}, "notes_on_the_results": {"notes": ["The conductivity would be 8% higher without four-phonon scattering, and 3% lower in the relaxation-time approximation.", "Our own correction for the longest sound waves, which phono3py's mesh samples poorly, gives 11% of the conductivity.", "Tunnelling isn't calculated again for the mean values without four-phonon scattering, with one isotope of each element and in grains, but is held at 0.27 W/(m K).", "By the fitted force constants, the lowest optical mode at Γ is 61 cm⁻¹, moving the atoms mostly along b, with 84% of its kinetic energy on Sb and 14% on S (10% on S2); and the lowest mode of the waves that double the cell, at q = (0, 0, 1/2), is 19 cm⁻¹, moving the atoms mostly along b, with 47% of its kinetic energy on Sb, 36% on S (12% on S1 and 12% on S3) and 17% on Sc. Under 40 cm⁻¹ the fit can be off by tens of cm⁻¹, and can hide a weak instability.", "A separate calculation of its harmonic spectrum, by frozen waves, found no imaginary mode at its own wavevectors."]}, "run_times": {"this_property": ["Drawing of randomly displaced supercells: 2 s on 4 vCPUs (AMD EPYC).", "r²SCAN+rVV10 single point, 146 runs: from 7 s (30 atoms, 10 k-points) to 26 s (50 atoms, 24 k-points) on 16 vCPUs (AMD EPYC), summing to 31 min.", "r²SCAN DFPT permittivity and Born charges with their ground state (10 atoms, 108 k-points, further k-points of its own for the field's response): 28 s on 16 vCPUs (AMD EPYC).", "phono3py and FourPhonon, phonon Boltzmann transport with three-phonon scattering and randomly sampled four-phonon processes, after a fit of force constants to given forces (10 atoms, 945 three-phonon q-points): 5.6 min on 16 vCPUs (AMD EPYC).", "Together these used 9.8 vCPU-hours."]}}